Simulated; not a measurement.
{"material": "amorphous Hf₀.₉Ga₀.₁O₁.₄₂N₀.₃₅ on 4H-SiC", "family": "amorphous insulators on GaN and silicon carbide", "design": {"channel": "4H-SiC", "host": "Hf", "guest": "Ga", "share": 0.1, "nitrogen": 0.2}, "what": "band alignment of amorphous Hf₀.₉Ga₀.₁O₁.₄₂N₀.₃₅ on 4H-SiC(0001)", "method": "The line-up is the mean of 10 stacks in r²SCAN, and the insulator's edges are the median of 6 vibrating cells in dielectric-dependent PBE0. All were quenched with the learned potential PET-MAD. The channel's edges are HSE06's, with spin–orbit coupling. The code is our DFT code, but for the channel's lattice and spin–orbit shift and the permittivity, which are VASP's. The interfaces are abrupt, with no interlayer. A stack has a gap if r²SCAN gives it over 0.3 eV at its one k-point. The others are averaged in, and the barriers are unsound if they are the majority. The optical permittivity is from r²SCAN in VASP.", "check_against_measurements": {"summary": "Barriers for holes were compared with 18 photoemission values from three groups, mostly of simple oxides on GaN. A change of insulator within one group's values was 0.63 eV off, against 1.03 eV for predicting no change, but among the metal oxides alone it was hardly better than predicting no change. Barriers for electrons failed the same check (1.6 eV off, no better than no change), and oxynitrides, the interface's own dipole and the other properties are unchecked.", "properties": {"barrier for holes": {"bar": "missed, with an error in a change of 0.63 eV, where 0.5 was allowed and predicting no change gives 1.03", "least_change_taken_as_resolved": "0.65 eV"}}, "failed": {"barrier for electrons": "an error in a change of 1.63 eV, against a bar of 0.50 and 1.60 for predicting no change"}}, "known_limit": "Against 12 measured cases on GaN and SiC, ten of this method's conduction edges were within about 0.8 eV, as often high as low. MgO's was about 3 eV too low, and that of an oxide of Al and Ti 1.5 eV too high. So a change in the barrier for electrons between insulators was no better than predicting none.", "caveats": ["By our own rule, a cell is partly crystallised if its cations' strongest Bragg peak is over half a perfect crystal's. Glassy ones have 0.15 to 0.4 of it, and some lie between.", "The hybrid's gaps of these glasses can miss those of real films by about 2 eV either way. Silica's is 9.9 eV against a measured 8.9 (Afanas'ev and Stesmans, 2000), and MgO's barriers on GaN are 2.3 eV for holes and 0.1 for electrons, against a measured 1.2 and 2.8 (Supardan and colleagues, 2019)."], "against_photoemission": "This very pair wasn't compared. In the check's HfO₂ on 4H-SiC, the insulator's conduction edge over the channel's valence edge is 0.23 eV above one group's measured value, and the barrier for holes is 0.57 eV above one group's measured value. Nitrogen moves the valence edge, and this design may miss by another amount.", "percent_of_stacks_with_a_gap": 90.0, "channel_gap_ev": 3.137, "values": {"electron_barrier_ev": 0.54, "hole_barrier_ev": 1.069, "insulator_gap_ev": 4.746, "density_g_cm3": 9.037, "optical_permittivity": 4.696}, "standard_errors_of_sampling": {"electron_barrier_ev": 0.123, "hole_barrier_ev": 0.125, "insulator_gap_ev": 0.065, "density_g_cm3": 0.046, "optical_permittivity": 0.043}, "partly_crystallised_but_counted_with_the_rest": {"stacks": "1 of 10", "cells_of_the_glass": "0 of 6"}, "definitions": "The barrier for holes is the channel's valence edge less the insulator's, and that for electrons is the insulator's conduction edge less the channel's. By our own rule, the glass's valence edge passes over one filled level for every 20 anions, which in oxides usually puts it 0.2 to 0.7 eV under the highest, and with nitrogen can put it further. Its conduction edge passes over up to as many empty levels that are spread over fewer than ten atoms.", "run_times": ["r²SCAN and HSE06 on the channel's crystal in our DFT code (8 atoms): 8 s on 16 vCPUs (Intel Xeon).", "melt, quench and vibrations of the glass with PET-MAD, 6 runs (108 atoms): 1,229 to 2,431 s each on 4 vCPUs (AMD EPYC, Intel Xeon).", "r²SCAN relaxation of the glass in our DFT code, 6 runs (108 atoms): 190 to 1,023 s each on 16 vCPUs (AMD EPYC, Intel Xeon).", "levels of the glass in our DFT code, once with HSE06 and twice with dielectric-dependent PBE0, 6 runs (108 atoms): 527 to 1,532 s each on 16 vCPUs (AMD EPYC, Intel Xeon).", "melt and quench of the insulator on the channel with PET-MAD, 10 runs (287 atoms): 1,191 to 4,056 s each on 16 vCPUs (AMD EPYC).", "r²SCAN relaxation of the stack in our DFT code, 10 runs (383 atoms): 319 to 854 s each on 16 vCPUs (AMD EPYC, Intel Xeon)."]}